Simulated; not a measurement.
{"film": "amorphous In–Ga–Zn oxide (In:Ga:Zn = 3:1:2)", "defect": "one added F", "method": "Plane-wave PAW DFT in our DFT code, at the one k-point (¼, ¼, ¼) and at the film's own fixed lattice. r²SCAN found the structures, with the middle of a smooth cutoff at 330 eV in the searches and then at 540 eV. HSE06, DD-PBE0 and HISS are single points at those structures, at 510 eV. DD-PBE0 has 1/ε∞ = 0.26 of exact exchange, by the film's calculated ε∞, and HISS is a double range-separated hybrid. An even number of electrons was relaxed without spin, and then tested for a lower magnetic state in r²SCAN, but not in the hybrids. \"HSE06, relaxed\" is no single point, but has each structure converged again in HSE06. At each charge DFT relaxed starting structures about the site. Where a first round of those gave a form of the wanted sort, with an even number of electrons, a learned potential proposed more. The lowest form of that sort was taken, which needn't be the lowest in the cell. Where hops were searched, it then settled, step by step, into any lower minimum that it reaches with its charge kept, either over less than 0.2 eV or, if that minimum is no hop away, by a way no higher than its lowest hop. The film wasn't annealed about it. Only the ion F⁻ was searched, between the film's atoms or in the place of an O that it pushes out. The first starts lay within about 3.5 Å of the chosen O, and were followed wherever they relaxed to. A formation energy has the Fermi level at the same method's conduction edge, counts F from ½F₂ at rest, and has Kumagai and Oba's correction for a charge's images. A site that has no such form, as one that traps nothing, has no value. Two sites that lead to one form count once. Each quantity is over the sites that have it in all the methods shown, if there are at least four, and a method that lacks over a fifth of its sites isn't shown. Any groups are by the metals about the defect's anion, or for a level or a filling about the O that was taken out.", "film's_making": "The film is modelled by 7 cubic, periodic and stoichiometric cells of 168 atoms, with no surface and no hydrogen of their own. A learned potential cooled each from a melt, at 10 K/ps from 1,900 to 700 K, at no pressure. 1 more of this film's cells was dropped for beginning to crystallise. r²SCAN relaxed the cells to zero pressure, though a cube keeps a shear stress of about 1 GPa, and aged them: it put a vacancy (neutral, and +2) or a proton at each O, or a hydride beside each metal atom, relaxed, undid that and relaxed again, and kept any form that was over 0.04 eV lower with no O–O or metal–metal bond. A wider search can still find lower ones. A sputtered or ALD film isn't made so, and its structure may differ.", "known_errors": {"levels": "At 30 sites of ten such defects in three compositions, r²SCAN's search was repeated with up to twice the starts and other random shakes. Of their 55 forms, 51 kept their energy within 0.05 eV. The other four differed by 0.3 to 0.5 eV (20 to 35% of r²SCAN's mean gap), two each way, so a search can miss a lower form. In cells four times as large, relaxed again in r²SCAN at the lower cutoff and with no new search, 55 formation energies moved by 0.13 eV, and 39 levels by 0.12 (root mean squares; both about 9% of that gap). Those of charged added O, of two holes and of two trapped electrons moved by up to 0.5. At the same structures, 16 r²SCAN levels differed in VASP by 0.04 eV, and 47 formation energies by 0.08 (root mean squares; 3 and 6% of that gap)."}, "lab_check": {"levels": "No energy or level of this defect in an amorphous film was compared with a measurement, so those and their trends with composition are unchecked. In crystals, the enthalpies of making ZnF₂ and GaF₃ from their metals' oxides and F₂, with O₂ given off, were compared with measured ones, at 298 K and with r²SCAN's harmonic modes. HSE06's were 2.5% off (0.05 eV for each F; a root mean square), within our bar of 0.2 eV, r²SCAN's and DD-PBE0's 3%, and HISS's 6%. HSE06's gap of amorphous InGaZnO₄ is 21% under measured ones, and DD-PBE0's and HISS's are 8 to 9% over."}, "density_g/cm³": 6.19, "sites": "14 in 7 cells, each an O that was chosen at random, apart from its cell's others", "of_which_are_in_a_lower_form_of_their_cell,_to_which_the_defect_led,_and_needn't_be_typical": 1, "of_which_had_their_hops_searched,_and_so_could_settle_lower": 13, "mean_gap_eV": {"r²SCAN": 1.09, "HSE06": 2.17, "DD-PBE0": 2.96, "HISS": 3.08, "HSE06, relaxed": 2.22}, "the formation energy at charge −1, in eV": {"sites": 14, "mean": {"r²SCAN": -3.03, "HSE06": -2.98, "DD-PBE0": -3.35, "HISS": -3.67, "HSE06, relaxed": -3.0}, "standard_deviation": {"r²SCAN": 0.26, "HSE06": 0.27, "DD-PBE0": 0.27, "HISS": 0.3, "HSE06, relaxed": 0.25}, "least": {"r²SCAN": -3.61, "HSE06": -3.68, "DD-PBE0": -4.05, "HISS": -4.4, "HSE06, relaxed": -3.62}, "most": {"r²SCAN": -2.78, "HSE06": -2.69, "DD-PBE0": -3.06, "HISS": -3.38, "HSE06, relaxed": -2.73}}}